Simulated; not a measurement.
{"formula": "CsVIO6", "space_group": "P312", "property": "band gap", "method": {"name": "HSE06, without phonons or spin–orbit coupling, but for the values that name the coupling", "program": "dft", "known_error": "In our tests on seven magnetic oxides of Ti or V, HSE06's gap was 0.9 to 2.2 eV wider than the measured one."}, "notes": ["Whether the gap is direct is judged in the zone of the magnetic cell, which is twice as large as the crystal's primitive cell and folds its bands.", "Excitations within a partly filled d shell can absorb light far below this gap.", "That is with the moments along c, and is only an estimate, since a magnet's band edges may be other states in the two methods.", "The remaining notes are on the crystal's structure and ground state.", "r²SCAN can choose the wrong magnetic order, or give one to a crystal that really has none."], "caution": "The crystal's structure or ground state is in some doubt; see the notes after the results.", "structure": {"cell": {"a": 5.156, "c": 6.744}, "sites": [["Cs", "1a", 0, 0, 0], ["V", "1d", "1/3", "2/3", 0.5], ["I", "1f", "2/3", "1/3", 0.5], ["O", "6l", 0.4031, 0.0031, 0.6619]], "relaxed_in": "r²SCAN", "starting_structure": "a calculated one from the Alexandria database"}, "values": {"band_gap_eV": 2.95, "gap_type": "indirect", "least_direct_gap_eV": 3.08, "band_gap_with_spin_orbit_eV": 2.95, "sizes_of_the_largest_moments_within_atomic_spheres_μB": {"V": 0.77}}, "ground_state": {"method": "r²SCAN", "program": "dft", "energy_above_hull_meV_per_atom": 100, "band_gap_eV": 0.98, "band_gap_with_spin_orbit_eV": 0.97, "magnetic_order": "antiferromagnetic", "kind_of_order_is_decided_in_this_method": false}, "notes_on_the_results": {"notes": ["Spin–orbit coupling doesn't change the gap in r²SCAN on this structure, and so is taken not to change HSE06's.", "The remaining notes are on the crystal's structure and ground state.", "The magnetic order is undecided, since the states that were compared may fill their orbitals differently."]}, "run_times": {"this_property": ["HSE06 single point with band energies (18 atoms, 30 k-points, bands at 7 k-points, spin-polarised): 2.2 min on 16 vCPUs (Intel Xeon)."]}}